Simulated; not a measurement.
{"formula": "Fe3Ir2Pt", "space_group": "P4/mmm", "property": "plasma frequency and Fermi velocity", "method": {"name": "r²SCAN", "program": "The DFT code and BoltzTraP2 26.3.1", "known_error": "In our tests on 28 metals, its plasma frequencies missed the measured ones by 13% in the median and were mostly too high, most of all in the magnets Fe and FeSn, at 1.7 and 2.6 times the measured."}, "notes": ["BoltzTraP2 interpolated the bands from 918 irreducible k-points. The sums over the Fermi surface are at 300 K, without spin–orbit coupling. The plasma frequency is Drude's, unscreened. All electrons are taken to have one mean free path λ, which isn't calculated. Correlations that make electrons heavier are left out.", "These are the figures of the magnetic order that is given, and can change much with that order.", "The remaining notes are on the crystal's structure and ground state.", "r²SCAN can give a metal moments that are too large, or that the real one lacks, and can choose the wrong order."], "structure": {"cell": {"a": 2.792, "c": 10.407}, "sites": [["Fe", "1a", 0, 0, 0], ["Fe", "2g", 0, 0, 0.3254], ["Ir", "2h", 0.5, 0.5, 0.1652], ["Pt", "1d", 0.5, 0.5, 0.5]], "relaxed_in": "r²SCAN", "starting_structure": "a calculated one from the Alexandria database"}, "values": {"plasma_frequency_eV": 4.26, "rms_fermi_velocity_1e5_m_per_s": 4.29, "resistivity_times_mean_free_path_1e-16_ohm_m2": 12.5, "lowest_plasma_frequency_eV": 3.61, "highest_plasma_frequency_eV": 5.33, "resistivity_times_mean_free_path_along_best_axis_1e-16_ohm_m2": 7.41, "resistivity_times_mean_free_path_along_worst_axis_1e-16_ohm_m2": 19.1}, "ground_state": {"method": "r²SCAN", "program": "dft", "energy_above_hull_meV_per_atom": 0, "magnetic_order": "antiferromagnetic"}, "notes_on_the_results": {"notes": ["The plasma frequency is 3.61 eV in the ab plane and 5.33 along c, with a root mean square of 4.26. On their own k-mesh, these sums have 0.51 states per eV and atom at the Fermi level.", "The resistivity times λ is 19.1 × 10⁻¹⁶ Ω m² in the ab plane and 7.41 along c, with a harmonic mean of 12.5."]}, "run_times": {"this_property": ["r²SCAN single point with band energies, 9 runs (12 atoms, 675 k-points, spin-polarised): from 18 s (bands at 65 k-points) to 47 s (bands at 320 k-points) on 16 vCPUs (AMD EPYC), summing to 5.4 min.", "BoltzTraP2, band interpolation and Boltzmann transport, 4 runs (12 atoms, 20 bands): from 6 s (65 irreducible k-points) to 18 s (918 irreducible k-points) on 4 vCPUs (AMD EPYC), summing to 41 s.", "Together these used 90 vCPU-minutes."]}}